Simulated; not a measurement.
{"formula": "Pd2RhTe2", "space_group": "Ibam", "property": "relaxed structure and formation energy", "method": {"name": "r²SCAN", "program": "our DFT code", "known_error": "On compounds other than oxides and halides in our tests, it missed measured formation enthalpies by 0.06 eV per atom and volumes by 1.6% on average. Its competing phases and elements may have used any of our builds. Put on one zero, their energies agreed within 0.13 meV per atom in nine of ten, but about one magnetic run in fifty ended in another state."}, "notes": ["A learned potential took the relaxation's first steps, and DFT finished it. No distortion of lower symmetry was looked for, except any that an order of spins or orbitals brings, so the crystal may be unstable against one.", "The values with spin–orbit coupling rest on a further run, with no atom moved. All the others leave it out. In our tests on six compounds, our DFT code and VASP differed by 0.01 eV per atom on average in the coupling's effect on the formation energy.", "The hull is built from a list of measured and predicted phases of these elements, in the same method. Most of those were relaxed by a learned potential and then loosely by DFT, which in a few left the potential's cell as it was.", "In our tests the cohesive energies of 22 transition metals missed by 0.4 eV per atom on average, and a compound carries its elements' errors in proportion.", "The states at the Fermi level are averaged over about 0.1 eV.", "The formation energy is relative to fcc Pd (ferromagnetic in r²SCAN, unlike the real metal; the moments lower that metal by about 10 meV per Pd atom), fcc Rh and trigonal Te.", "Our list of phases has no other structure of this formula, so none was compared."], "structure": {"cell": {"a": 6.431, "b": 10.956, "c": 5.534}, "sites": [["Pd", "8j", 0.138, 0.391, 0], ["Rh", "4a", 0, 0, 0.25], ["Te", "8j", 0.2338, 0.145, 0]], "relaxed_in": "r²SCAN", "before_relaxation": {"source": "a calculated one from the Open Quantum Materials Database", "space_group": "Ibam", "cell": {"a": 6.458, "b": 11.018, "c": 5.539}, "sites": [["Pd", "8j", 0.1367, 0.3917, 0], ["Rh", "4a", 0, 0, 0.25], ["Te", "8j", 0.2328, 0.1467, 0]]}}, "values": {"formation_energy_eV_per_atom": -0.382, "energy_above_hull_meV_per_atom": 0, "cohesive_energy_eV_per_atom": 4.02, "band_gap_eV": 0.0, "states_at_fermi_level_per_eV_per_atom": 0.33, "unenhanced_sommerfeld_coefficient_mJ_per_K2_per_mol_of_atoms": 0.77, "density_g_per_cm3": 9.73, "volume_Å3_per_atom": 19.49, "magnetic_order": "none", "formation_energy_with_spin_orbit_eV_per_atom": -0.369, "band_gap_with_spin_orbit_eV": 0.0, "states_at_fermi_level_with_spin_orbit_per_eV_per_atom": 0.34, "dimensions_of_bonding": 3, "is_polar": false, "nearest_neighbours_Å": {"Rh–Te": 2.59, "Pd–Te": 2.63}, "neighbours": {"Pd": "5 Te at 2.63 to 2.91 Å, 2 Rh at 2.96 Å and 3 Pd (1 at 2.98 and 2 at 3.29 Å)", "Rh": "4 Te at 2.59 Å, 2 Rh at 2.77 Å and 4 Pd at 2.96 Å [RhTe₄ tetrahedron, angles 104 to 115°]", "Te": "2 Rh at 2.59 Å and 5 Pd at 2.63 to 2.91 Å"}, "lowest_mixture_of_other_formulas": [{"formula": "Pd3Te2", "space_group": "R32", "share_of_atoms": 0.667, "formation_energy_eV_per_atom": -0.398, "structure_is_from": "OQMD"}, {"formula": "RhTe", "space_group": "P2_1/c", "share_of_atoms": 0.267, "formation_energy_eV_per_atom": -0.397, "structure_is_by_analogy": true}, {"formula": "Rh", "share_of_atoms": 0.067}], "energy_above_that_mixture_meV_per_atom": -11}, "notes_on_the_results": {"notes": ["Through its 5 Te, Pd shares edges with 7 Pd and 2 Rh, and corners with 6 Pd (Pd–Te–Pd 112 to 176°) and 6 Rh. Through its 4 Te, Rh shares edges with 4 Pd and 2 Rh, and corners with 12 Pd.", "The relaxed crystal is itself among the listed phases, one built by analogy.", "No lower state came from starting with parallel or opposed spins."]}, "run_times": {"relaxation_and_ground_state": ["The learned potential PET-MAD, first guess at the structure, which DFT may not use (10 atoms): 11 s on 4 vCPUs (Intel Xeon).", "Our DFT code, r²SCAN single point, 8 runs (10 atoms): from 12 s (200 k-points, light settings) to 38 s (200 k-points, spin-polarised, light settings) on 4 vCPUs (AMD EPYC), summing to 3.1 min.", "Our DFT code, r²SCAN single point, 5 runs: from 12 s (10 atoms, 576 k-points) to 42 s (20 atoms, 128 k-points, spin-polarised, light settings) on 16 vCPUs (AMD EPYC), summing to 1.9 min.", "Our DFT code, r²SCAN relaxation (10 atoms, 240 k-points, 6 steps): 16 s on 16 vCPUs (AMD EPYC).", "Our DFT code, r²SCAN single point with band energies (10 atoms, 240 k-points, bands at 193 k-points): 17 s on 16 vCPUs (AMD EPYC).", "Our DFT code, r²SCAN single point with density of states (10 atoms, 135 k-points, 1,080-point k-mesh for the density of states): 13 s on 16 vCPUs (AMD EPYC).", "Our DFT code, r²SCAN+SOC single point with density of states (10 atoms, 135 k-points, 1,080-point k-mesh for the density of states): 38 s on 16 vCPUs (AMD EPYC).", "Together these used 65 vCPU-minutes."]}}